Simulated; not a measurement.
{"formula": "PrAs", "space_group": "Fm-3m", "property": "relaxed structure and ground state", "method": {"name": "r²SCAN+D4", "program": "our DFT code", "in_general": "The crystal is relaxed with density functional theory in our DFT code, a plane-wave PAW code, using r²SCAN+D4, with spin. That is r²SCAN, a meta-GGA functional, with the D4 correction for dispersion forces. DFT starts from a learned potential's guess (PET-MAD or PET-OMat) where that lies near the starting structure, and from the starting structure too where the guess goes far. A few collinear magnetic orders are tried wherever a moment survives, and the relaxation keeps the starting symmetry unless such an order lowers it. All this is at 0 K, for perfectly ordered crystals, without zero-point energy, spin–orbit coupling or a Hubbard U. D4 adds an attraction between pairs of atoms, whose strength goes by their elements, their numbers of neighbours and their estimated charges, and a term for triples. For many elements the pairs' strength can change abruptly with the number of neighbours, which put steps of up to 40 meV per atom in the energies of their measured crystals as we scaled the cells. Such steps turned up with Be, Na, Mg, K, Ca, Cr, Mn, Fe, Co, Ni, Rb, Sr, Tc, Ru, Pd, In, Sn, Cs, Ba, Eu, Re, Os, Tl and Pb, though seldom with some of them. Smaller ones, of up to about 7 meV per atom, also turned up with some of the other elements, most often Mo and W.", "caveats": ["Holding 4f in the core leaves false steps in formation energy. Beyond La's own error against measurement, our sesquioxides in plain r²SCAN are bound too weakly by 0.4 eV for each Pr, 0.25 for Nd and 0.1 for Sm, and too strongly by up to 0.1 for Tb to Er and 0.2 for Tm.", "The steps are smaller in alloys. The energy above competing phases mostly cancels these steps. A frozen 4f shell overstates the lanthanides' contraction. In our r²SCAN tests against measured cells, insulators' volumes were typically 2% too large with Pr or Nd and 1 to 2% too small with Dy to Tm, against 0.5% too large with Y, La or Lu.", "Our PAW files hold the 4f electrons of Pr in the core, as those of a trivalent ion, so its 4f moments and levels are left out unless a method treats that shell by name."]}, "notes": ["Pr is calculated as trivalent, with its 4f electrons held in the core, so their moment and levels are left out. Its PAW file is pslibrary's, regenerated by Quantum ESPRESSO 7.5's atomic code with an added f projector that was set by agreement with VASP.", "Holding 4f in the core leaves false steps in formation energy. Beyond La's own error against measurement, our sesquioxides in plain r²SCAN are bound too weakly by 0.4 eV for each Pr, 0.25 for Nd and 0.1 for Sm, and too strongly by up to 0.1 for Tb to Er and 0.2 for Tm. Gd's and Lu's, with 4f in the valence, are 0.15 and 0.2 too weak on that scale. The steps are smaller in alloys. The energy above competing phases mostly cancels these steps. A frozen 4f shell overstates the lanthanides' contraction. In our r²SCAN tests against measured cells, insulators' volumes were typically 2% too large with Pr or Nd and 1 to 2% too small with Dy to Tm, against 0.5% too large with Y, La or Lu."], "structure": {"cell": {"a": 6.076}, "sites": [["Pr", "4a", 0, 0, 0], ["As", "4b", 0.5, 0.5, 0.5]], "relaxed_in": "r²SCAN+D4", "starting_structure": "a measured one from the Crystallography Open Database", "before_relaxation": {"space_group": "Fm-3m", "cell": {"a": 5.997}, "sites": [["Pr", "4a", 0, 0, 0], ["As", "4b", 0.5, 0.5, 0.5]]}}, "values": {"volume_Å3_per_atom": 28.04, "density_g_per_cm3": 6.39, "formation_energy_eV_per_atom": -1.777, "band_gap_eV": 0.0, "magnetic_order_without_4f_moments": "none"}, "measured": ["Measured at an unlisted temperature: a = 5.997 Å (Wyckoff, Crystal Structures, volume 1, 1963; COD 9008698). The relaxed volume is 4.0% larger."], "notes_on_the_results": {"notes": ["Relaxed PrAs: space group Fm-3m, 2 atoms in the primitive cell, 28.04 Å³ per atom, 6.39 g/cm³", "Neighbours: Pr has 6 As at 3.04 Å [PrAs₆ octahedron]. As has 6 Pr at 3.04 Å.", "Formation energy: −1.777 eV per atom, from double hcp Pr (space group P6_3/mmc) and grey As (space group R-3m).", "Magnetism: no moments. No lower state came from starting with parallel spins. Pr's 4f moment is left out, since its 4f electrons are held in the core.", "Band gap (r²SCAN+D4): none, as the valence and conduction bands overlap, by at least 0.62 eV. The density of states at the Fermi level, averaged over about 0.1 eV, is 0.09 per eV per atom."]}, "run_times": {"this_calculation": ["Our DFT code, r²SCAN+D4 single point, 4 runs (2 atoms): from 2 s (1,024 k-points, light settings) to 4 s (6×6×6 k-mesh, spin-polarised) on 4 vCPUs, summing to 12 s.", "Our DFT code, r²SCAN+D4 relaxation, 2 runs (2 atoms, 4 steps): 6 s (12×12×12 k-mesh) and 13 s (16×16×16 k-mesh) on 4 vCPUs.", "Our DFT code, r²SCAN+D4 single point with band energies, 3 runs (2 atoms, 9×9×9 k-mesh): from 2 s (bands at 5 k-points) to 7 s (bands at 413 k-points) on 4 vCPUs, summing to 12 s.", "Together these used 2.9 vCPU-minutes."]}}